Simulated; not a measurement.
{"formula": "Pd4PtCu", "space_group": "P2/m", "property": "a calculation that gave no result", "of": {"calculation": "magnetocrystalline anisotropy", "settings": {"functional": "r2SCAN", "self-consistent": false}}, "method": {"name": "magnetocrystalline anisotropy, for the crystal as relaxed in r²SCAN", "program": "dft"}, "caution": "The crystal's structure or ground state is in some doubt; see the notes after the results.", "structure": {"cell": {"a": 4.74, "b": 2.747, "c": 6.676, "beta": 90.2}, "sites": [["Pd", "2m", 0.3347, 0, 0.3286], ["Pd", "2n", 0.1694, 0.5, 0.6716], ["Pt", "1a", 0, 0, 0], ["Cu", "1e", 0.5, 0.5, 0]], "relaxed_in": "r²SCAN", "starting_structure": "a calculated one from the Alexandria database"}, "ground_state": {"method": "r²SCAN", "program": "dft", "energy_above_hull_meV_per_atom": 13, "magnetic_order": "ferromagnetic", "kind_of_order_is_decided_in_this_method": false}, "notes_on_the_results": {"notes": ["The anisotropy is not settled, since the finest k-mesh gives K = 1.09 MJ/m³, but only to within about 0.43. Spin–orbit coupling is added to the collinear state by second variation. In r²SCAN the spin moments within atomic spheres are Pd1 0.24, Pd2 0.29, Pt 0.26 μB. The net spin moment gives μ₀M = 0.17 T. The magnetic atoms are taken to be those of Pd1, Pd2 and Pt. The finest k-mesh has 13,230 points, with 59 empty bands and a smearing of 0.1 eV.", "The remaining notes are on the crystal's structure and ground state.", "The magnetic order is undecided, since the lowest states are too close to rank with confidence. DFT often gives a metal weak moments that the real one lacks, so this one's may not be real.", "Spin–orbit coupling takes the ground state's largest spin moment from 0.24 to 0.16 μB."]}, "run_times": {"this_calculation": ["r²SCAN single point with force-theorem magnetic anisotropy, 3 runs (6 atoms, 490 k-points, spin-polarised): from 27 s to 5.6 min (13,230-point k-mesh for the non-self-consistent bands) on 16 vCPUs (AMD EPYC), summing to 8.5 min.", "pymatgen, Ewald sums of magnetic dipoles: 1 s on 4 vCPUs (AMD EPYC).", "Together these used 2.3 vCPU-hours."]}}